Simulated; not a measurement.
{"property": "adsorption energy", "adsorbate": "InCl3", "adsorbate_name": "indium trichloride", "adsorbate_formula": "Cl3In", "surface": "bare β-Ga₂O₃(010)", "series": ["Adsorption of compounds of In on bare β-Ga₂O₃(010), changing the ligands", "Adsorption of the compounds MCl3 on bare β-Ga₂O₃(010), changing the central atom M", "Adsorption of InCl3 on bare oxides, changing the oxide"], "definition": "The energy of the slab with one adsorbate, less those of the relaxed clean slab and the free adsorbate, so that a negative one means binding. It has no zero-point, thermal or spin–orbit term.", "method": "Plane-wave PAW DFT, with a dipole correction and Gaussian smearing of 0.01 eV, extrapolated to none. r²SCAN+rVV10 relaxed the slabs at a cutoff of 570 eV with the Γ point. rev-vdW-DF2, RPBE-D3, HSE06-D3 and ωB97M-V are self-consistent single points on those structures, at 510 eV (570 for ωB97M-V). D3 is the dftd3 library's, with zero damping for RPBE and Becke–Johnson damping for HSE06. The free adsorbate is in a box, at Γ. The DFT code's cutoffs are the middle of a smooth edge, and its single points have its search for lower electronic states. The slab's runs have no spin, and that with the adsorbate was tested for a magnetic state.", "slab": "The slab was cut from the bulk crystal, with 6 planes, of which the lowest 2 are held. Its back is bare and relaxed. Its cell has 48 Ga and 72 O, and one adsorbate on one side, which is 0.73 per nm².", "search": "The learned potential PET-MAD with D3 and another learned potential proposed poses from 208 starts and 48 further moves. DFT took a few steps in 10 trials, and went on to relax 4. The search was for the whole molecule, and didn't look for its reactions, whose products may lie much lower. Starts were put in contact, so a barrier may lie between the gas and a structure here.", "known_errors": "Against 25 measured energies of small molecules on bare MgO, TiO₂ and ZnO, r²SCAN+rVV10 passed our check. It missed them by 0.12 eV on average (20% of their mean), always binding too strongly, and changes between like cases by 0.08 eV (23%). The other methods' errors in the energies were 9% in rev-vdW-DF2, 17% in RPBE-D3, 24% in HSE06-D3 and 19% in ωB97M-V. None of those adsorbates had Cl or In, so this case counts as unchecked. In 76 adsorptions of molecules on silicon and, less often, its oxide and nitride, mostly weak ones, the mean differences from our values corrected to CCSD(T) were 8% (0.05 eV) for r²SCAN+rVV10, 10% for rev-vdW-DF2, 12% for ωB97M-V, 15% for RPBE-D3 and 17% for HSE06-D3. In 70 random cases, two searches that were at least as thorough as this one differed by over 0.05 eV in five (by up to 1.2 eV, or about 50%), and in a sixth only one of them found a minimum with the molecule whole. So a lower structure is missed in a few per cent or more. In 25 cases, 1.3 to 2 times the area moved the energy by 0.02 eV on average (1%), and 0.19 at most. In 27 cases on nine crystalline faces, a slab half as thick again moved it by 0.01 eV on average (1%) and 0.08 at most, but on rutile TiO₂(110) the thickness moved it by up to 0.3 eV (12%).", "notes": ["The energies count from a single molecule, but its vapour can be largely dimers or larger clusters, from which it would bind less strongly.", "The energies here count from a higher, metastable form."], "doubts": ["Some of these results are doubtful; see the notes after them."], "adsorption_energy_eV": {"r²SCAN+rVV10": -3.86, "rev-vdW-DF2": -3.27, "RPBE-D3": -2.93, "HSE06-D3": -3.88, "ωB97M-V": -3.83}, "agreement": "The 5 functionals agree on the sign. They span 0.95 eV, or 25% of r²SCAN+rVV10's value.", "in_r²SCAN+rVV10": {"geometry": {"about": "A bond here is a distance within 0.4 Å of the sum of two covalent radii, or 0.3 Å with H.", "binding": "Its In is bonded to 2 O of the surface; 2 of its Cl are each bonded to 1 Ga of the surface. Within the slab 1 Ga–O bond opened.", "bonds_to_the_surface": {"adsorbate In (which had bonds to 3 Cl) to surface O (which had bonds to 2 Ga)": {"ang": [2.05], "bond_index_ICOBI": [0.51]}, "adsorbate Cl (which had bonds to 1 In) to surface Ga (which had bonds to 3 O)": {"ang": [2.24, 2.38], "bond_index_ICOBI": [0.71, 0.51]}, "adsorbate In (which had bonds to 3 Cl) to surface O (which had bonds to 3 Ga)": {"ang": [2.22], "bond_index_ICOBI": [0.34]}}, "height_of_its_lowest_In_over_the_outermost_O_ang": 1.64, "its_most_changed_bonds_free_and_adsorbed_ang": {"In–Cl": [[2.298, 2.725], [2.298, 2.45], [2.298, 2.293]]}, "angles_free_and_adsorbed_deg": {"at its bonded In": [[120.0, 120.0, 120.0], [88.5, 105.9, 123.2]]}, "largest_move_in_the_slab_but_for_H_ang": {"O": 0.43}, "shortest_distance_to_its_periodic_images_ang": 8.11}, "parts_of_the_energy_eV": {"straining_the_slab": 1.36, "straining_the_adsorbate": 1.65, "joining_the_two_in_those_shapes": -6.87}, "rVV10's_term_within_the_whole_eV": -0.46, "bader_charges_e": {"net_on_the_adsorbate's_atoms": 0.08, "at_its_closest_bonds_before_and_after": {"surface O (which had bonds to 2 Ga)": [-1.24, -1.3], "adsorbate Cl (which had bonds to 1 In)": [-0.54, -0.59], "surface Ga (which had bonds to 3 O)": [1.85, 1.89], "adsorbate In (which had bonds to 3 Cl)": [1.62, 1.79]}}, "dipole_of_the_free_adsorbate_debye": 0.0, "shift_of_the_vacuum_level_on_adsorption_eV": 0.14, "vibrations": {"about": "Harmonic and unscaled. The slab is fixed but for atoms bonded to the adsorbate (unless 6.5 or more times as heavy as their partner), so some modes are partly the slab's. The zero-point change is with all of it fixed. The adsorbed list has only modes with over 12% of their kinetic energy on the adsorbate, so it may lack the In–O stretching against the surface, in which mostly the slab's lighter atom moves. Modes against the surface are rough, and those under 100 cm⁻¹ aren't listed.", "free_per_cm": [392, 392, 344], "adsorbed_per_cm": [388, 353, 316, 307, 296, 281, 250, 243, 225, 165, 157, 136, 125, 111], "change_of_zero_point_energy_on_adsorption_eV": 0.04}, "other_relaxed_structures": [{"binding": "Its In is bonded to 2 O of the surface; 3 of its Cl are each bonded to 1 Ga of the surface.", "closest_bonds": ["adsorbate In (which had bonds to 3 Cl) to surface O (which had bonds to 2 Ga), 2.05 Å", "adsorbate Cl (which had bonds to 1 In) to surface Ga (which had bonds to 4 O), 2.48 Å"], "energy_from_the_same_zero_eV": -3.05}], "structure": {"about": "In Å, from the slab's nearest atom, with z along the outward normal.", "cell_ang": [[11.595, 0.0, 0.0], [-2.913, 11.854, 0.0], [0.0, 0.0, 29.0]], "adsorbate": ["In 1.02 -0.09 1.78", "Cl 1.12 1.53 3.40", "Cl -1.29 -1.46 2.23", "Cl 2.23 -2.22 1.94"], "nearest_atoms_of_the_slab": ["O 0.00 0.00 0.00", "O 2.74 0.44 0.49", "Ga -1.65 -0.85 0.10", "Ga 1.35 -3.29 0.00", "O 2.82 -4.36 0.01", "Ga 4.18 -0.57 -0.09", "O -3.11 0.22 0.05", "Ga 1.06 -0.14 -1.56", "O 1.35 -2.04 -1.40", "O -0.23 -4.02 0.15", "Ga 2.78 2.18 -0.22", "O -1.67 -1.99 -1.35", "O 4.00 -1.91 -1.33", "O 1.37 1.81 -1.50"]}}, "orbital_levels_from_the_vacuum_eV": {"about": "A thin slab's edges differ from a thick crystal's, and may be those of either face. An empty level within 1.2 eV of the vacuum is left out.", "r²SCAN+rVV10": {"clean_slab_over_the_whole_zone": {"highest_filled": -6.41, "lowest_empty": -4.49}, "free_adsorbate": {"highest_filled": -8.33, "lowest_empty": -3.54}, "with_the_adsorbate_on_the_mesh": {"highest_filled": -6.54, "lowest_empty": -4.62, "shares_of_those_on_the_adsorbate": [0.0, 0.05]}}, "HSE06": {"clean_slab_over_the_whole_zone": {"highest_filled": -7.19, "lowest_empty": -4.08}, "free_adsorbate": {"highest_filled": -9.03, "lowest_empty": -3.3}, "with_the_adsorbate_on_the_mesh": {"highest_filled": -7.34, "lowest_empty": -4.24, "shares_of_those_on_the_adsorbate": [0.0, 0.06]}}}, "notes_on_the_results": {"doubts": ["It counts as whole, but has 1 In–Cl bond stretched by over 18%, and so has gone part of the way to a reaction."]}, "runs_below": "They are those on the slab with its adsorbate, and any that ran out of memory. The references' had like inputs, and are left out with their warnings. The first steps were stopped after six on purpose, which the DFT code can call a failure.", "run_times": ["relaxations with a learned potential, and not DFT (124 atoms): 32 s on one shared H100.", "search for poses with the learned potential PET-MAD-S 1.6.0 and D3 (124 atoms): 1,041 s on 16 vCPUs (AMD EPYC).", "r²SCAN+rVV10 first steps from several poses in the DFT code, 3 runs (124 atoms): 297 to 666 s each on 8 vCPUs (AMD EPYC, Intel Xeon).", "r²SCAN+rVV10 relaxation, 3 runs (124 atoms): 80 to 270 s each on 8 vCPUs (AMD EPYC, Intel Xeon).", "r²SCAN+rVV10 forces at displaced structures, for vibrations, in the DFT code (124 atoms): 2,867 s on 8 vCPUs (Intel Xeon).", "r²SCAN+rVV10 single point, 2 runs (124 atoms): 149 to 221 s each on 8 vCPUs (AMD EPYC).", "rev-vdW-DF2 and RPBE single points (124 atoms): 34 s on 8 vCPUs (AMD EPYC).", "HSE06 single point (124 atoms): 354 s on 8 vCPUs (AMD EPYC).", "ωB97M-V single point (124 atoms): 1,890 s on 8 vCPUs (Intel Xeon)."]}